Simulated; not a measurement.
{"formula": "Al2S3", "space_group": "Cc", "property": "band gap", "method": {"name": "HSE06, without phonons or spin–orbit coupling, but for the values that name the coupling", "program": "dft", "known_error": "In our tests on 150 semiconductors to which it gave 1 to 4 eV, HSE06 missed the measured gap by 0.3 eV on average, and was up to about 1 eV too narrow in ionic ones."}, "notes": ["HSE06's band edges were sought on its k-mesh, at points where the ground state's bands lie at or near their edges, and where its own levels pointed to a narrower gap. So a place that symmetry doesn't fix is usually taken from those bands, and is only rough.", "Coordinates of k are in the reciprocal axes of the conventional cell."], "structure": {"cell": {"a": 11.287, "b": 6.474, "c": 7.038, "beta": 121.57}, "sites": [["Al", "4a", 0, 0.0671, 0], ["Al", "4a", 0.1579, 0.4034, 0.4863], ["S", "4a", 0.0346, 0.4103, 0.1039], ["S", "4a", 0.1972, 0.0916, 0.6218], ["S", "4a", 0.3637, 0.423, 0.1167]], "relaxed_in": "r²SCAN", "starting_structure": "a calculated one from the Materials Project"}, "values": {"band_gap_eV": 3.99, "gap_type": "indirect", "valence_top_at": "near k = (0, 0.27, 0)", "conduction_bottom_at": "near k = (0.45, 0.47, −0.14)", "least_direct_gap_eV": 4.05, "least_direct_gap_at": "Γ", "band_gap_with_spin_orbit_eV": 3.98}, "measured": ["Measured on Al2S3 (α, P61): band gap 4.1 eV (300 K).", "Measured on Al2S3 (P61): band gap 4.1 eV."], "ground_state": {"method": "r²SCAN", "program": "dft", "energy_above_hull_meV_per_atom": 0, "band_gap_eV": 3.43, "magnetic_order": "none"}, "notes_on_the_results": {"notes": ["The gap with spin–orbit coupling is HSE06's, less the 0.01 eV that the coupling takes from the gap in r²SCAN on this structure."]}, "run_times": {"this_property": ["HSE06 single point with band energies (10 atoms, 3×3×3 k-mesh, bands at 10 k-points): 11 s on 16 vCPUs (AMD EPYC).", "r²SCAN+SOC single point with band energies (10 atoms, 48 k-points, with a search for the band edges over many further k-points): 14 s on 16 vCPUs (AMD EPYC).", "Together these used 6.7 vCPU-minutes.", "Of these, the runs added for a study of the band edges with spin–orbit coupling (methods run: r²SCAN+SOC) used 3.7 vCPU-minutes.", "A calculation may also rest on runs that weren't added for it."]}}